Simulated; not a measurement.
{"property": "hyperfine couplings of a paramagnetic defect, as ESR and ENDOR would see them", "host": "rock-salt MgO", "formula": "MgO", "defect": "Li on a site of Mg next to a vacancy of Mg", "symbol": "Li_Mg–v_Mg", "charge": 0, "spin_S": "1/2", "method": "Every coupling is calculated by DFT, and not measured, in the plane-wave PAW program VASP 6.6.1 (a patched build), with the tensors as in Szász, Hornos, Marsman and Gali (Phys. Rev. B 88, 075202). Each is under its method's name: the screened hybrid HSE06; DD-PBE0, an unscreened hybrid with a share of 1/ε∞ = 0.333 of exact exchange (with ε∞ from r²SCAN in our DFT code); the meta-GGA r²SCAN; or the GGA PBEsol. With less exact exchange a trapped carrier tends to spread further. The cell has 160 sites, on r²SCAN's lattice from our DFT code, with the Γ point alone, a cutoff of 435 eV and the PAW files Li_sv_GW, Mg_pv and O. The starting structure and the spin came from an earlier search over sites, shapes and spins, in r²SCAN and HSE06 in our DFT code. HSE06 relaxed it at that spin, aiming at forces under 0.05 eV/Å. Each method was then made self-consistent at that one structure and spin, from HSE06's orbitals. The contact term includes VASP's perturbative term for the core's polarisation at O, which VASP finds with a GGA's potential in every method. It leaves out the frozen core's polarisation at Mg. The calculation is scalar-relativistic, with no spin–orbit coupling, and so has no g shift and no orbital term. It has no vibrations either. Nuclear spins, moments and abundances are from EasySpin's table, after Stone (IAEA INDC(NDS)-0658 and 0650).", "lab_check": "For nuclei other than transition-metal guests' own, the method passed its check against 73 measured couplings of 45 centres: HSE06's median error in a coupling's size was 7%, with 65 within 30%. DD-PBE0's was 7%, r²SCAN's 10% and PBEsol's 19%. HSE06's median error in 16 measured quadrupole couplings' sizes was 8%, and 58 of 71 centres had the point group of their source's model. Signs weren't checked, and many of the measured values were read from abstracts or from others' tables. Another 8 measured centres have no finished calculation.", "known_error": "In tests in HSE06 on a few centres, the largest coupling of the atom with the most spin changed by up to 7% in a cell twice as large (5 centres, in SiC, AlN, Si₃N₄ and HfO₂), by up to 3% with a higher cutoff and finer grids (9 centres), and by under 1% when relaxed further (10). In the first two of those tests, weaker couplings changed by up to 11% and 6%. All of those were at the Γ point. For five more centres in smaller cells of InGaZnO₄, In₂O₃ and ZnO, three of them at a mean-value point, the higher cutoff and finer grids changed none by over 4%. In narrower gaps the spin reaches further, and the errors are larger: for Se⁺ in Si, in PBEsol, 512 sites on a mesh changed the nearest Si's coupling by about 20%, and a weaker one by over a factor of two. Each PAW file was tested on a few small radicals or free ions, against all-electron X2C in PySCF in the same functional, with the coupling's operator by our own code. Each isotope below has VASP's error in a for the worst test with s-like spin, and for the worst with pure p or d spin, whose a comes from polarisation alone, where there was such a test. Those errors are percentages of the all-electron HSE06 value, and a positive one lies on the side away from zero. With p or d spin, much of r²SCAN's and PBEsol's difference from HSE06 in a is this error in the core's treatment, so b and the atoms' spins compare the functionals more fairly. The field gradients weren't tested in that way. Quadrupole couplings of B, Zn, Ga, Ge and In may be somewhat off. Searching 61 defects again, with three times the random moves, found a lower state at 7 of their 183 stable charges (4%).", "definitions": "Couplings are for H = S·A·I, with the state's whole spin S, and include the sign of the isotope's magnetic moment. The isotropic part a is the contact term. The axial part b is half of the dipolar principal value of largest size, so an axial tensor has a + 2b along its axis and a − b across it. At g = 2, 28.0 MHz splits a line by 1 mT. Vzz is the electric field gradient's principal value of largest size, and η is |Vxx − Vyy|/|Vzz|. In the methods other than HSE06, b and Vzz are from the principal values whose axes lie nearest to HSE06's. An atom's spin is the net spin, in electrons, of all the space that is nearer to it than to any other atom, so a vacancy's is shared among its neighbours. The parts by angular momentum are those within its PAW sphere, which misses much of a diffuse orbital and can take in some of a neighbour's. Places are in Å from the defect's middle. They and the axes are in the Cartesian frame of the primitive cell below. A small v is a vacancy.", "notes": ["The quadrupole coupling of Li may be somewhat too large. "], "structure_in_HSE06": {"in_words": "One Li lies 0.36 Å from a 6-fold site of Mg, with 6 O at 1.90 to 2.23 Å. A 6-fold site of Mg is empty, 3.33 Å from the Li. Of the host's other atoms, these have drawn together: O–O from 2.97 to 1.33 Å. Of the host's other atoms, these have drawn apart: O–Mg from 2.10 to 2.81 Å, O–Mg from 2.10 to 2.94 Å, Mg–O from 2.10 to 2.81 Å and Mg–O from 2.10 to 2.95 Å.", "atoms_as_element_x_y_z_spin": ["Li -1.18 0.00 1.18 0.01", "O -0.26 0.00 -0.67 0.47", "O 0.68 0.00 0.27 0.47", "O -0.91 0.00 3.06 0.01", "O -3.06 0.00 0.90 0.01", "O -0.93 -2.19 0.93 0.00", "O 1.16 0.00 -3.40 0.01", "O 3.40 0.00 -1.15 0.01", "O -0.93 2.20 0.93 0.00", "O 1.18 -2.30 -1.18 0.00", "O 1.18 2.31 -1.18 0.00", "Mg -3.03 0.00 3.02 0.00", "Mg -3.00 -2.10 0.92 0.00", "Mg -0.92 -2.10 3.00 0.00", "Mg -3.00 2.10 0.92 0.00", "Mg -0.92 2.10 2.99 0.00", "Mg 3.21 0.00 -3.20 0.00", "Mg 1.18 2.05 -3.21 0.00", "Mg 1.18 -2.05 -3.21 0.00", "Mg 3.21 -2.05 -1.18 0.00", "Mg 3.21 2.06 -1.18 0.00"]}, "spin_on_all_atoms_by_element": {"HSE06": {"Li": 0.01, "Mg": -0.01, "O": 1.0}, "DD-PBE0": {"Li": 0.01, "Mg": -0.01, "O": 1.0}, "r²SCAN": {"Li": 0.01, "Mg": -0.01, "O": 1.0}, "PBEsol": {"Li": 0.01, "Mg": 0.0, "O": 0.99}}, "isotopes": {"⁷Li": {"I": "3/2", "γ/2π_MHz/T": 16.548, "Q_barn": -0.04, "natural_abundance_percent": 92.41, "tests_on_radicals": {"with s-like spin": {"all_electron_a_in_HSE06_MHz": 385, "VASP's_error_percent": {"HSE06": -5, "r²SCAN": -7, "PBEsol": -4}}}}, "¹⁷O": {"I": "5/2", "γ/2π_MHz/T": -5.774, "Q_barn": -0.0256, "natural_abundance_percent": 0.038, "tests_on_radicals": {"with s-like spin": {"all_electron_a_in_HSE06_MHz": -275, "VASP's_error_percent": {"HSE06": 3, "r²SCAN": 15, "PBEsol": 6}}, "with pure p spin": {"all_electron_a_in_HSE06_MHz": -58.8, "VASP's_error_percent": {"HSE06": 5, "r²SCAN": 69, "PBEsol": 19}}, "VASP's_error_in_b_in_HSE06_percent": 2}}, "²⁵Mg": {"I": "5/2", "γ/2π_MHz/T": -2.608, "Q_barn": 0.199, "natural_abundance_percent": 10.0, "tests_on_radicals": {"with s-like spin": {"all_electron_a_in_HSE06_MHz": -177, "VASP's_error_percent": {"HSE06": 0, "r²SCAN": -6, "PBEsol": 0}}, "VASP's_error_in_b_in_HSE06_percent": 1}}}, "about_the_shells": "No symmetry was imposed on the runs. The approximate point group has those of the crystal's operations that keep the nearby atoms within 0.07 Å (0.2 Å in a flexible network, if its bonds match), and the main spins and their couplings within 15%, in HSE06 or on a mesh if one was run. Spins and tensors are averaged over it, since the supercell and its k-point often have less symmetry than the defect. Where they split like nuclei by more than that, the group found is too low. A shell is the nuclei of one element that lie about as far from the defect's middle and whose principal values match within about 5% of the largest, by symmetry or by chance. Its values are their mean, and its place, neighbours and axis are those of one of them. Only the defect's own atoms, those with the most spin and the most strongly coupled are given, and none that lies nearly as close to the defect's image in the next cell. The values are for one frozen structure, whose spin can be gathered on fewer atoms than ESR finds. A real centre that hops or tunnels between like distortions shows their average, and one on another of the host's sites may differ.", "approximate_point_group": "C2v", "shells": [{"nucleus": "⁷Li", "count": 1, "role": "the defect's own", "place_Å": "-1.18 0.00 1.18", "from_the_nearest_atom_with_the_most_spin_Å": 2.07, "neighbours": "6 O at 1.90 to 2.23 Å", "spin_on_each_atom": {"HSE06": 0.006, "DD-PBE0": 0.005, "r²SCAN": 0.006, "PBEsol": 0.009}, "spin_in_its_sphere_in_HSE06": {"s": -0.001, "p": -0.001}, "isotropic_a_MHz": {"HSE06": -7.05, "DD-PBE0": -8.28, "PBEsol": -3.49}, "axial_b_MHz": {"HSE06": 2.63, "DD-PBE0": 2.65, "r²SCAN": 2.53, "PBEsol": 2.42}, "principal_values_in_HSE06_MHz": [-10.9, -8.47, -1.78], "axis_of_b_in_HSE06": "0.71 0.00 -0.71", "quadrupole_coupling_eQVzz/h_MHz": {"HSE06": 0.12, "DD-PBE0": 0.12, "r²SCAN": 0.14, "PBEsol": 0.13}}, {"nucleus": "¹⁷O", "count": 2, "role": "the one with the most spin in HSE06", "place_Å": "0.68 0.00 0.27", "neighbours": "1 O at 1.33 Å, 1 Li at 2.07 Å and 2 Mg at 2.32 Å", "spin_on_each_atom": {"HSE06": 0.471, "DD-PBE0": 0.478, "r²SCAN": 0.446, "PBEsol": 0.417}, "spin_in_its_sphere_in_HSE06": {"s": 0.009, "p": 0.389}, "isotropic_a_MHz": {"HSE06": -46.2, "DD-PBE0": -54.0, "r²SCAN": -66.7, "PBEsol": -22.5}, "core's_part_of_a_in_HSE06_MHz": 68.4, "axial_b_MHz": {"HSE06": -83.4, "DD-PBE0": -85.3, "r²SCAN": -79.3, "PBEsol": -71.6}, "principal_values_in_HSE06_MHz": [-213, 38.7, 35.9], "axis_of_b_in_HSE06": "0.72 0.00 -0.69", "quadrupole_coupling_eQVzz/h_MHz": {"HSE06": 15.3, "DD-PBE0": 15.6, "r²SCAN": 15.0, "PBEsol": 14.0}, "η_in_HSE06": 0.95}, {"nucleus": "¹⁷O", "count": 2, "place_Å": "3.40 0.00 -1.15", "from_the_nearest_atom_with_the_most_spin_Å": 3.07, "neighbours": "5 Mg at 2.00 to 2.06 Å", "spin_on_each_atom": {"HSE06": 0.013, "DD-PBE0": 0.01, "r²SCAN": 0.027, "PBEsol": 0.038}, "spin_in_its_sphere_in_HSE06": {"p": 0.011}, "isotropic_a_MHz": {"HSE06": -3.0, "DD-PBE0": -2.81, "r²SCAN": -5.63, "PBEsol": -3.95}, "core's_part_of_a_in_HSE06_MHz": 1.84, "axial_b_MHz": {"HSE06": -2.44, "DD-PBE0": -1.97, "r²SCAN": -4.73, "PBEsol": -6.16}, "principal_values_in_HSE06_MHz": [-7.87, -0.56, -0.56], "axis_of_b_in_HSE06": "0.90 0.00 -0.43", "quadrupole_coupling_eQVzz/h_MHz": {"HSE06": 1.04, "DD-PBE0": 1.08, "r²SCAN": 0.75, "PBEsol": 0.64}, "η_in_HSE06": 0.3}, {"nucleus": "²⁵Mg", "count": 4, "place_Å": "1.13 -2.20 0.84", "from_the_nearest_atom_with_the_most_spin_Å": 2.32, "neighbours": "6 O at 2.02 to 2.32 Å", "spin_on_each_atom": {"HSE06": -0.001, "DD-PBE0": -0.002, "r²SCAN": -0.002, "PBEsol": -0.001}, "isotropic_a_MHz": {"HSE06": 0.57, "DD-PBE0": 0.56, "r²SCAN": 0.63, "PBEsol": 0.64}, "axial_b_MHz": {"HSE06": -0.18, "DD-PBE0": -0.18, "r²SCAN": -0.16, "PBEsol": -0.16}, "principal_values_in_HSE06_MHz": [0.76, 0.75, 0.21], "axis_of_b_in_HSE06": "-0.32 0.87 -0.37", "quadrupole_coupling_eQVzz/h_MHz": {"HSE06": 8.93, "DD-PBE0": 9.02, "r²SCAN": 8.66, "PBEsol": 7.91}, "η_in_HSE06": 0.25}], "agreement_between_methods": {"about": "Each is against HSE06. The overlap is 1 − Σ|s − s′|/Σ(|s| + |s′|) over all atoms, and is 1 where their spins are the same. The counts and the mean are over the shells above that have a principal value of 5 MHz or more in HSE06, and the mean is of the changes' sizes, in the principal value whose axis lies nearest to that of HSE06's largest.", "DD-PBE0": {"overlap_of_the_atoms'_spins": 0.98, "shells_with_the_same_sign_of_a": "3 of 3", "same_strongest_shell": true, "mean_change_in_the_largest_principal_value_percent": 10}, "r²SCAN": {"overlap_of_the_atoms'_spins": 0.95, "shells_with_the_same_sign_of_a": "2 of 2", "same_strongest_shell": true, "mean_change_in_the_largest_principal_value_percent": 49}, "PBEsol": {"overlap_of_the_atoms'_spins": 0.89, "shells_with_the_same_sign_of_a": "3 of 3", "same_strongest_shell": true, "mean_change_in_the_largest_principal_value_percent": 55}}, "host_crystal": {"space_group": "Fm-3m", "primitive_cell_Å": ["2.1019 -2.1019 0.0000", "-2.1019 0.0000 -2.1019", "2.1019 2.1019 0.0000"], "supercell_matrix": [[1, 4, 5], [-1, -2, 3], [3, -2, -1]], "nearest_image_Å": 12.6}, "run_times": ["a rough start in PBEsol or PBEsol+U, an HSE06 relaxation, and the couplings in HSE06 and then in the three other methods, in VASP (159 atoms): 7,888 s on 16 vCPUs (AMD EPYC)."]}